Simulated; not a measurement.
{"formula": "MgZn10In", "space_group": "Pmmm", "property": "plasma frequency and Fermi velocity", "method": {"name": "r²SCAN", "program": "The DFT code and BoltzTraP2 26.3.1", "known_error": "In our tests on 28 metals, its plasma frequencies missed the measured ones by 13% in the median and were mostly too high, most of all in the magnets Fe and FeSn, at 1.7 and 2.6 times the measured."}, "notes": ["BoltzTraP2 interpolated the bands from 3304 irreducible k-points. The sums over the Fermi surface are at 300 K, without spin–orbit coupling. The plasma frequency is Drude's, unscreened. All electrons are taken to have one mean free path λ, which isn't calculated. Correlations that make electrons heavier are left out."], "structure": {"cell": {"a": 4.229, "b": 5.184, "c": 9.007}, "sites": [["Mg", "1a", 0, 0, 0], ["Zn", "1d", 0.5, 0, 0.5], ["Zn", "1f", 0.5, 0.5, 0], ["Zn", "2q", 0, 0, 0.3303], ["Zn", "2r", 0, 0.5, 0.1651], ["Zn", "4v", 0.5, 0.2437, 0.2406], ["In", "1g", 0, 0.5, 0.5]], "relaxed_in": "r²SCAN", "starting_structure": "a calculated one from the Alexandria database"}, "values": {"plasma_frequency_eV": 7.24, "rms_fermi_velocity_1e5_m_per_s": 10.7, "resistivity_times_mean_free_path_1e-16_ohm_m2": 10.7, "lowest_plasma_frequency_eV": 6.94, "highest_plasma_frequency_eV": 7.49, "resistivity_times_mean_free_path_along_best_axis_1e-16_ohm_m2": 10.3, "resistivity_times_mean_free_path_along_worst_axis_1e-16_ohm_m2": 11.2}, "ground_state": {"method": "r²SCAN", "program": "dft", "energy_above_hull_meV_per_atom": 80, "magnetic_order": "none"}, "notes_on_the_results": {"notes": ["The plasma frequency is 7.49 eV along c, 7.28 along a and 6.94 along b, with a root mean square of 7.24. On their own k-mesh, these sums have 0.29 states per eV and atom at the Fermi level.", "The resistivity times λ is 10.3 × 10⁻¹⁶ Ω m² along c, 10.7 along a and 11.2 along b, with a harmonic mean of 10.7."]}, "run_times": {"this_property": ["r²SCAN single point with band energies, 13 runs (12 atoms, 252 k-points): from 10 s (bands at 180 k-points) to 24 s (bands at 826 k-points) on 16 vCPUs, summing to 3.8 min.", "BoltzTraP2, band interpolation and Boltzmann transport, 4 runs (12 atoms): from 15 s (7 bands, 80 irreducible k-points) to 24 s (8 bands, 1,215 irreducible k-points) on 4 vCPUs, summing to 70 s.", "BoltzTraP2, band interpolation and Boltzmann transport (12 atoms, 8 bands, 3,304 irreducible k-points): 61 s on 32 vCPUs (AMD EPYC).", "Together these used 98 vCPU-minutes."]}}